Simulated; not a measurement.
{"formula": "CrFeSi2", "space_group": "P2_1", "property": "magnetic ground state among collinear orders", "method": {"name": "r²SCAN", "program": "dft", "known_error": "On metals of V to Ni other than oxides and halides in our tests, it told rightly whether a magnet has a net moment or is an antiferromagnet in 82 of 96, made strong magnets' net moments 14% too large on average, and gave moments to 13 of 22 that have no magnetic order. Its competing phases and elements may have used any of our builds. Put on one zero, their energies agreed within 0.13 meV per atom in nine of ten, but about one magnetic run in fifty ended in another state."}, "notes": ["The moments are spins alone, and a site's is that within a sphere whose radius is about 0.4 of its atom's shortest bond.", "A label such as Si2 counts that element's sites, in the structure's order.", "r²SCAN puts the magnetic metals Cr, Fe and Co too low in energy beside many of their compounds, so one that has been made can seem unstable, most of all where that element is among its competing phases.", "Plain r²SCAN's moments in the antiferromagnetic metals that we tested were about right where the measured ones are large, but 1 to 2 μB too high where those are about 2 μB or less. Plain r²SCAN also gives moments, small or large, to many metals that have no magnetic order."], "caution": "Some of these results are doubtful; see the notes after them.", "values": {"magnetic_order": "antiferromagnetic", "kind_of_order_is_decided_in_this_method": false, "net_moment_μB_per_formula_unit": 0.0, "site_moments_μB": {"Cr": [1.5, -1.5], "Fe": [1.15, -1.15], "Si2": [0.04, -0.04]}, "list_of_orders": [{"order": "parallel spins (0.6 μB on Fe)", "energy_meV_per_magnetic_atom": 0}, {"order": "spins opposed in 1/4 of the Cr–Fe pairs at 2.76 Å, none of the Cr–Cr pairs at 2.77 Å and none of the Fe–Fe pairs at 4.07 Å (0.8 μB on Fe)", "energy_meV_per_magnetic_atom": 2.0}, {"order": "the ground state's order (spins opposed in 1/4 of the Cr–Fe pairs at 2.76 Å, none of the Cr–Cr pairs at 2.77 Å and all of the Fe–Fe pairs at 4.07 Å)", "energy_meV_per_magnetic_atom": 2.6}]}, "structure": {"cell": {"a": 4.489, "b": 4.58, "c": 4.513, "beta": 90.64}, "sites": [["Cr", "2a", 0.1421, 0, 0.106], ["Fe", "2a", 0.3618, 0.7258, 0.6204], ["Si", "2a", 0.1612, 0.207, 0.5946], ["Si", "2a", 0.3386, 0.5131, 0.1053]], "relaxed_in": "r²SCAN", "starting_structure": "a calculated one from the Materials Project"}, "ground_state": {"method": "r²SCAN", "program": "dft", "energy_above_hull_meV_per_atom": 47}, "notes_on_the_results": {"notes": ["By their coarse meshes of k-points, the list's energies can be several meV off.", "The magnetic order is undecided, since the lowest states are too close to rank with confidence. One of them has a net moment of 3.7 μB per formula unit, and the values are for another. Spins are parallel out to 2.79 Å, and opposed in all of the Cr–Fe pairs at 2.81 Å and in all of the Fe–Fe pairs at 2.83 Å.", "This is the lowest state found from 23 collinear starts. The list's distances and energies, per Cr or Fe atom, are from rougher runs with fewer k-points, on the structure relaxed from parallel spins. With the two compared states relaxed and with the full k-points, this state lies 1.2 meV per Cr or Fe atom below parallel spins. The list leaves out further states, from +13.6 up."]}}